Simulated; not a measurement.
{"formula": "LaPt2Sn2", "space_group": "P2_1/m", "property": "surface energy and work function", "of": {"face": "(0 0 1)", "terminations": ["half a plane of La, with Pt at 1.34 Å beneath it as cut", "half a plane of La, with Sn at 1.28 Å beneath it as cut"]}, "method": {"name": "r²SCAN on a slab", "program": "dft", "known_error": "In our r²SCAN tests, work functions were 0.2 eV too low on average and up to 0.7 (37 faces of 16 crystals), and five elements' mean surface energies within 21% of measurement; compounds' are untested."}, "notes": ["The surface stress is rough: in our test on one face of a metal, it went from 0.8 to 1.9 N/m with the mesh and the thickness.", "The cut leaves half of one plane on each side, and a face that ends in a whole plane can have very different values.", "The cut breaks 18.3 La–Pt (3.14 to 3.78 Å), 18.3 La–Sn (3.48 to 3.61 Å) and 4.6 Pt–Sn (2.63 Å) bonds per nm², for the two new faces together.", "The slab's two sides differ, so its energy and stress are their means, and any pair of numbers is in the order of the terminations.", "The slab is bare and stoichiometric. A learned potential (PET-OMat) chose its cut and starting positions, from which r²SCAN relaxed it, with its middle held. A reconstruction may have been missed, and no other thickness was tried.", "The values leave out spin–orbit coupling."], "values": {"mean_surface_energy_J_per_m2": 1.23, "work_function_eV": [2.53, 2.71], "mean_tensile_surface_stress_averaged_over_directions_N_per_m": 0.2, "outer_atoms_move_out_from_slab_middle_A": [{"La": -0.45}, {"La": -0.56}]}, "structure": {"cell": {"a": 4.699, "b": 4.646, "c": 10.449, "beta": 92.12}, "sites": [["La", "2e", 0.2315, 0.25, 0.2444], ["Pt", "2e", 0.2601, 0.25, 0.6268], ["Pt", "2e", 0.812, 0.25, 0.0039], ["Sn", "2e", 0.3002, 0.25, 0.8785], ["Sn", "2e", 0.7502, 0.25, 0.5004]], "relaxed_in": "r²SCAN", "starting_structure": "a calculated one from the Alexandria database", "slab": {"atoms": 40, "thickness_A": 20.9, "surface_cell": {"a": 4.7, "b": 9.29, "gamma": 90.0}}}, "ground_state": {"method": "r²SCAN", "program": "dft", "energy_above_hull_meV_per_atom": 0, "magnetic_order": "none"}, "notes_on_the_results": {"notes": ["Another cut of this face gives 1.25 J/m², as the mean of its two sides."]}, "run_times": {"this_property": ["The learned potential PET-OMat, first guess at the structure, which DFT may not use (10 atoms): 7 s on 4 vCPUs (Intel Xeon).", "The learned potential PET-OMat, screening and relaxations of candidate slabs, 3 runs (at most 112 atoms): from 32 s (1 face) to 5.3 min (15 faces) on 16 vCPUs (AMD EPYC), summing to 6.6 min.", "r²SCAN relaxation in a fixed cell, 4 runs (cell with vacuum): from 31 s (20 atoms, 64 k-points, 4 steps) to 1.9 min (30 atoms, 32 k-points, 8 steps) on 16 vCPUs, summing to 5.0 min.", "r²SCAN single point, 8 runs: from 21 s (10 atoms, 1,008 k-points) to 78 s (40 atoms, 72 k-points, cell with vacuum) on 16 vCPUs (AMD EPYC), summing to 5.5 min.", "Together these used 4.6 vCPU-hours.", "These runs were for 4 cuts of its faces together."]}}